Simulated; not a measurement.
{"property": "core-level binding energies and their shifts (XPS)", "surface": "bare Pt(111)", "species": "What this step leaves on the surface.", "step": "Further dissociation, on bare Pt(111): first TiCl₄ dissociates at its bond to Cl; and in this step the fragment gives Cl to the face", "equation": "TiCl₃* → TiCl₂* + Cl*", "notation": "A star marks what is bound to the surface.", "molecules": ["TiCl₄, titanium tetrachloride"], "structure_from": "r²SCAN+rVV10 in our DFT code relaxed it, after a search with a learned potential. In that functional the step's energy is +0.25 eV, where a negative one is downhill. That doesn't show that the step occurs, and the product may have lower forms.", "series": ["Core levels after a step on several surfaces: first TiCl₄ dissociates at its bond to Cl; and in this step the fragment gives Cl to the face, changing the surface", "Core levels after a step on bare Pt(111): first TiL₄ dissociates at its bond to L; and in this step the fragment gives L to the face, changing the ligand L", "Core levels after a step on bare Pt(111): TiCl₄ loses one Cl after another, the first as it arrives from the gas, changing the number of ligands already lost"], "slab": "The slab was cut from the bulk crystal, with 4 atomic layers. The lowest 2 are held at the bulk's places. Here its cell has 64 Pt, Ti and 4 Cl in all, on 1.07 nm², which makes 0.94 of the added species per nm².", "definition": "A binding energy is the energy that takes one electron out of that atom's core shell, with the other electrons relaxed and the nuclei held, as in the main line of an X-ray photoelectron spectrum (XPS). It counts from the Fermi level. For a shift from a gas, the clean face's work function is added. A shift is this line less the other, so that a positive one is a higher binding energy. Its initial-state part is the change in the depth of the shell's Kohn–Sham level without a hole, and its final-state part is the rest, which is negative where the hole is better screened. Satellites, multiplets and vibrations are left out.", "method": "Plane-wave PAW DFT in VASP 6.6.1, in r²SCAN, RPBE and PBEsol, all on that one structure, with a cutoff of 450 eV, real-space projectors, Gaussian smearing of 0.15 eV, a Γ-centred 3×3 mesh, and the Coulomb kernel cut off across the vacuum. The PAW files are Pt, Ti_sv and Cl_GW. Each energy is the difference of two self-consistent total energies, with and without the hole (ΔSCF). The hole is spherical and has no spin, and the rest of the core is frozen. The runs have no spin. The electron goes to the Fermi level. Our own classical correction, for a charge and its mirror image with the calculated dipole, takes out the repulsion of the hole's periodic images. Charges are Bader's, from critic2, and count the hole's own. They're only a rough guide to a shift, since a hole makes its atom's basin swell, and the border between two atoms of one element moves easily. So a species' gain of Bader electrons overstates what the hole draws from the slab, most of all where its atom is bonded to the surface. A bond here is a distance within about 0.4 Å of the sum of two covalent radii.", "scale": "The calculation gives only differences, so each functional is made to match one measured line of each element, which no shift depends on: Ti 2p3/2 at 453.8 eV from the Fermi level in titanium (as given by the X-Ray Data Booklet); Cl 2p3/2 at 207.39 eV in HCl gas (as given by Beach, 1985); Pt 4f7/2 at 71.07 eV from the Fermi level in platinum (as given by NIST Technical Note 1289).", "known_errors": "Our lab check was on faces of metals, clean and with atoms or small molecules. r²SCAN missed 19 measured shifts of the substrate's own top atoms by 0.07 eV on average, or 20% of their mean size (RPBE by 0.06 eV and PBEsol by 0.06 eV), and by 0.1 at most, and had the right sign in 15 of the 15 of 0.2 eV or more. It missed 34 binding energies by 0.20 eV on average, or 0.05% (RPBE by 0.26 eV and PBEsol by 0.27 eV), and by 0.7 at most. In a change of those from one species or surface to another it missed by 0.29 eV, or 23% of the changes' mean size. That met our own marks. It had no case like this one, with such a species on this sort of substrate, so these values' errors may be larger. A transition metal's own line in a compound is less sure: r²SCAN missed 6 measured shifts of Ti, Cr, Fe and Co between gases by 0.45 eV on average, or 18% (HSE06 by 0.30 eV). The scale of Ti is set in a metallic crystal, and carries over to other materials less well. On such scales r²SCAN's binding energies of gases were off from measurements by -0.1 to +0.1 eV for Sn, -1.2 to -0.3 eV for Ti, -1.1 to -0.3 eV for Cr, +0.3 to +0.4 eV for Fe and +0.2 to +0.9 eV for Co (at most 0.3%), and no other element was tested. A distance between such a line and another element's has that error too, and shifts between like compounds should be surer. On the molecules by which we chose the PAW files, r²SCAN's shifts differed on average from those of all-electron PySCF, whose whole core relaxes, by 0.09 eV for Ti (3%; 3 molecules; 0.10 eV in the final-state part alone), 0.09 eV for Cl (3%; 7 molecules; 0.03 eV in the final-state part alone) and 0.03 eV for Pt (2%; 3 molecules; 0.05 eV in the final-state part alone). In tests on Al, Cu or Ru, a line moved by 0.02 eV on average and 0.07 at most with the holes twice as far apart, at the same coverage (6 holes, in PBEsol); by 0.01 eV on average and 0.02 at most with a finer k-mesh (6 holes, in PBEsol); by 0.04 eV on average and 0.14 at most with a cutoff of 600 eV and exact projectors (6 holes, in r²SCAN). At the top of a tall species the holes' distance moved one by 0.11 eV. No thicker slab of a metal was tested. No shift of a surface species from a free molecule was checked against measurements, and such a one also has the error of the face's vacuum level. The lines are for this coverage, and include the field of the species in the other cells. In three PBEsol tests outside metals, a quarter of the coverage moved a line by 0.14 to 0.37 eV, or 14 to 27% of the species' change to the vacuum level. A line also depends on its structure: bonds 0.02 Å shorter moved one molecule's Hf 4f by 0.22 eV.", "doubts_on_the_structure": ["The program warned of the electronic state or energy of the lowest product (unconfirmed nonmagnetic state)."], "substrate": {"about": "Its own lines are of a hole in a supercell of 64 atoms of the bulk crystal, at the slab's calculated lattice. The scales' crystals have lattices of their own, so even a pure metal's line can differ a little from the one that sets its scale.", "binding_energy_eV": {"Pt 4f7/2": {"r²SCAN": 71.06, "RPBE": 71.06, "PBEsol": 71.06}}, "clean_face's_work_function_eV": {"r²SCAN": 5.79, "RPBE": 5.53, "PBEsol": 5.84}, "work_function_with_the_species_in_r²SCAN_eV": 5.71}, "lines": [{"line": "Ti 2p3/2", "atom": "Ti1", "which_is": "Ti in Cl2Ti, bonded to 2 Cl, and to 4 Pt of the surface", "atoms_like_it_with_itself": 1, "bond_lengths_ang": {"Cl": [2.22, 2.22], "surface Pt": [2.39, 2.39, 3.08, 3.1]}, "height_over_the_clean_face's_outermost_heavy_atom_ang": 2.0, "doubt": "So cases with and without spin compare poorly.", "binding_energy_eV": {"RPBE": 455.09, "PBEsol": 455.05}, "shifts": [{"from": "free TiCl4's Ti bonded to 4 Cl", "eV": {"PBEsol": -3.67}, "initial-state_part_in_r²SCAN_eV": -0.78, "final-state_part_in_r²SCAN_eV": -3.2}], "in_r²SCAN": {"bader_charge_without_and_with_the_hole_e": [1.77, 1.43], "species'_gain_of_bader_electrons_with_the_hole": 1.19, "correction_for_the_hole's_images_already_included_eV": 0.0}}, {"line": "Cl 2p3/2", "atom": "Cl2", "which_is": "Cl, bonded to 3 Pt of the surface", "atoms_like_it_with_itself": 2, "bond_lengths_ang": {"surface Pt": [2.47, 2.48, 2.48]}, "height_over_the_clean_face's_outermost_heavy_atom_ang": 1.8, "binding_energy_eV": {"r²SCAN": 198.31, "RPBE": 198.4, "PBEsol": 198.46}, "shifts": [{"from": "free TiCl4's Cl bonded to Ti", "eV": {"r²SCAN": -1.93, "RPBE": -1.98, "PBEsol": -1.73}, "initial-state_part_in_r²SCAN_eV": 1.29, "final-state_part_in_r²SCAN_eV": -3.22}], "in_r²SCAN": {"bader_charge_without_and_with_the_hole_e": [-0.3, 0.04], "species'_gain_of_bader_electrons_with_the_hole": 0.7, "correction_for_the_hole's_images_already_included_eV": 0.0}}, {"line": "Cl 2p3/2", "atom": "Cl3", "which_is": "Cl in Cl2Ti, bonded to Ti", "atoms_like_it_with_itself": 2, "bond_lengths_ang": {"Ti": [2.22]}, "height_over_the_clean_face's_outermost_heavy_atom_ang": 3.2, "binding_energy_eV": {"r²SCAN": 197.9, "RPBE": 197.95, "PBEsol": 197.96}, "shifts": [{"from": "free TiCl4's Cl bonded to Ti", "eV": {"r²SCAN": -2.34, "RPBE": -2.43, "PBEsol": -2.24}, "initial-state_part_in_r²SCAN_eV": -0.18, "final-state_part_in_r²SCAN_eV": -2.16}], "in_r²SCAN": {"bader_charge_without_and_with_the_hole_e": [-0.56, 0.03], "species'_gain_of_bader_electrons_with_the_hole": 0.65, "correction_for_the_hole's_images_already_included_eV": -0.05}}, {"line": "Pt 4f7/2", "atom": "Pt4", "which_is": "surface Pt bonded to 9 Pt, and to Cl of the species", "atoms_like_it_with_itself": 6, "bond_lengths_ang": {"Pt": "2.69 to 2.95", "species Cl": [2.48]}, "height_over_the_clean_face's_outermost_heavy_atom_ang": 0.0, "binding_energy_eV": {"r²SCAN": 70.97, "RPBE": 70.94, "PBEsol": 70.94}, "shifts": [{"from": "the substrate's own line", "eV": {"r²SCAN": -0.09, "RPBE": -0.12, "PBEsol": -0.12}, "initial-state_part_in_r²SCAN_eV": -0.2, "final-state_part_in_r²SCAN_eV": 0.11}], "in_r²SCAN": {"bader_charge_without_and_with_the_hole_e": [0.06, 0.1], "range_of_the_like_atoms'_initial-state_shifts_from_this_one_eV": [-0.05, 0.02], "correction_for_the_hole's_images_already_included_eV": 0.0}}, {"line": "Pt 4f7/2", "atom": "Pt5", "which_is": "surface Pt bonded to 9 Pt, and to Ti of the species", "atoms_like_it_with_itself": 2, "bond_lengths_ang": {"Pt": "2.74 to 2.85", "species Ti": [3.08]}, "height_over_the_clean_face's_outermost_heavy_atom_ang": 0.0, "binding_energy_eV": {"r²SCAN": 70.74, "RPBE": 70.72, "PBEsol": 70.73}, "shifts": [{"from": "the substrate's own line", "eV": {"r²SCAN": -0.32, "RPBE": -0.34, "PBEsol": -0.34}, "initial-state_part_in_r²SCAN_eV": -0.46, "final-state_part_in_r²SCAN_eV": 0.14}], "in_r²SCAN": {"bader_charge_without_and_with_the_hole_e": [-0.06, 0.01], "correction_for_the_hole's_images_already_included_eV": 0.0}}, {"line": "Pt 4f7/2", "atom": "Pt6", "which_is": "surface Pt bonded to 9 Pt, and to Ti of the species", "atoms_like_it_with_itself": 2, "bond_lengths_ang": {"Pt": "2.69 to 2.92", "species Ti": [2.39]}, "height_over_the_clean_face's_outermost_heavy_atom_ang": 0.2, "binding_energy_eV": {"r²SCAN": 71.5, "RPBE": 71.43, "PBEsol": 71.4}, "shifts": [{"from": "the substrate's own line", "eV": {"r²SCAN": 0.44, "RPBE": 0.37, "PBEsol": 0.34}, "initial-state_part_in_r²SCAN_eV": 0.04, "final-state_part_in_r²SCAN_eV": 0.4}], "in_r²SCAN": {"bader_charge_without_and_with_the_hole_e": [-0.29, -0.21], "correction_for_the_hole's_images_already_included_eV": 0.0}}], "agreement_of_the_functionals": {"shifts_whose_sign_they_agree_on": 5, "shifts_whose_sign_they_disagree_on": 0, "other_shifts_within_0.1_eV_of_zero_in_one_or_more": 1, "their_mean_span": "0.15 eV, or 10% of the shifts' mean size"}, "clean_face's_top_atoms'_binding_energies_in_r²SCAN_eV": ["Pt bonded to 9 Pt, 0.0 Å deep: 70.72", "Pt bonded to 12 Pt, 2.3 Å deep: 71.01"], "structure": {"about": "In Å, with z along the outward normal. The atoms with lines are numbered, and the rest of the species and the slab's nearest atoms follow.", "cell_ang": [[11.102, 0.0, 0.0], [-5.551, 9.615, 0.0], [0.0, 0.0, 21.0]], "atoms": ["Ti1 0.00 0.00 0.00", "Cl2 -2.79 4.01 -0.27", "Cl3 0.00 1.91 1.14", "Pt4 -4.29 4.84 -2.06", "Pt5 -0.01 2.31 -2.04", "Pt6 -1.46 -0.03 -1.89", "Cl -4.18 -3.24 -0.25", "Cl -0.03 -1.87 1.18", "Pt 1.45 -0.03 -1.90", "Pt -2.73 -2.39 -2.05", "Pt -1.34 4.83 -2.09", "Pt -4.15 -4.96 -2.04", "Pt -2.82 2.29 -2.05", "Pt -5.66 -2.33 -2.03", "Pt -5.55 5.60 -4.31", "Pt -6.98 4.76 -2.08", "Pt -0.01 -2.38 -1.99", "Pt -0.02 0.77 -4.31", "Pt -4.23 -0.01 -2.06", "Pt -2.83 7.22 -2.06", "Pt 2.78 2.34 -2.03", "Pt -5.60 2.38 -2.07", "Pt 1.37 3.21 -4.30", "Pt -4.18 3.19 -4.34", "Pt -1.40 3.18 -4.33", "Pt -2.80 5.61 -4.34", "Pt -1.44 -1.62 -4.28", "Pt -2.78 0.81 -4.29"]}, "run_times": ["the ground state of a slab in VASP, in PBEsol and then RPBE and then r²SCAN (69 atoms): 1,859 s on 16 vCPUs (Intel Xeon).", "a core hole of a slab in VASP, in PBEsol and then RPBE and then r²SCAN, 6 runs (69 atoms): 1,741 to 2,204 s each on 16 vCPUs (AMD EPYC, Intel Xeon)."]}